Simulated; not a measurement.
{"formula": "Ba2AgZn3", "space_group": "Fmmm", "property": "orbital make-up of the electronic states", "method": {"name": "r²SCAN, with Löwdin's projections of the states", "program": "our DFT code", "known_error": "In our tests on 61 crystals, our DFT code and VASP agreed within 0.05 eV on a centre and 1 point on a share nine times in ten, but another choice of orbitals often changes a share by 10 to 60% of itself, and typically moves a centre by 0.1 eV, or by 0.3 for an early metal's d and 0.7 for a metal's p."}, "notes": ["Our DFT code projects the states on free atoms' orbitals, made orthogonal by Löwdin's method, and our own script averages over energy, so counts and shares are approximate.", "A shell's centre is the mean energy of the middle 80% of its filled states, over all its element's atoms, and its marks are the means around their 10% and 90% points. Its count includes its share of the bonds, so a formally empty shell has one too.", "In our tests against measurement (in arXiv:1505.05245 and arXiv:2007.11150), r²SCAN put the d states of Zn and Cd 1.6 to 3.2 eV too high.", "Energies are from the Fermi level, and states are counted down to −12 eV, or −17 for Ba 5p and Zn 3d. A shell may have gaps between its marks, so its centre is a mean and needn't be a level. Weight in a distant band can pull a mark far out, and the centre too.", "Densities of states are of both spins, and are converged to about 5%, except beside narrow peaks and in dips. Those at the Fermi level are averaged over about 0.1 eV, so beside a steep edge they take in its tail.", "The empty d shell of Ba is projected on for the shares, and not for the counts.", "The d shell of Ba is wide enough to take in part of the neighbours' states, so its weight at the Fermi level can be too high.", "These states are calculated without spin–orbit coupling, which would split Ba 5p."], "caution": "Some of these results are doubtful; see the notes after them.", "structure": {"cell": {"a": 9.163, "b": 9.318, "c": 16.096}, "sites": [["Ba", "8f", 0.25, 0.25, 0.25], ["Ba", "8g", 0.242, 0, 0], ["Ag", "8i", 0, 0, 0.1676], ["Zn", "8i", 0, 0, 0.3366], ["Zn", "16m", 0, 0.2443, 0.4177]], "relaxed_in": "r²SCAN", "starting_structure": "a calculated one from the Alexandria database"}, "values": {"filled_shells": {"Ba 5p": {"electrons_per_atom": 6.0, "centre_eV": -14.05, "lower_mark_eV": -14.2, "upper_mark_eV": -13.9}, "Ag 4d": {"electrons_per_atom": 9.9, "centre_eV": -5.03, "lower_mark_eV": -5.5, "upper_mark_eV": -4.6}, "Zn 3d": {"electrons_per_atom": 10.0, "centre_eV": -7.43, "lower_mark_eV": -7.7, "upper_mark_eV": -7.2}}, "states_at_the_fermi_level_per_eV_per_atom": 0.62, "mean_states_per_eV_per_atom_in_ranges_from_the_fermi_level": {"−1.5 to 0 eV": 0.43, "−0.3 to 0 eV": 0.59, "0 to 0.3 eV": 0.76, "0 to 1.5 eV": 0.83}, "shares_at_the_fermi_level_percent": {"Ba 5d": 49, "Ag 4d": 1, "the rest": 50}, "states_at_the_fermi_level_per_eV_per_atom_of_its_element": {"Ba 5d": 0.92, "Ag 4d": 0.03, "Zn 3d": 0.004}}, "ground_state": {"method": "r²SCAN", "program": "our DFT code", "energy_above_hull_meV_per_atom": 27, "magnetic_order": "none"}, "notes_on_the_results": {"notes": ["Within 1.5 eV of the Fermi level the density of states, per eV and atom and averaged over about 0.1 eV, is highest (1.10) at +0.70 eV. It stays above half of that from −0.58 to +1.28 eV. Within 1.5 eV of the Fermi level it is lowest (0.21) at −1.35 eV.", "The rest of the states lies in shells that aren't named, such as most elements' outer s, or in no orbital, as between the atoms. At the Fermi level it is so large that the named shells are a poor description. Most metals' empty p shells aren't projected on, so their neighbours' counts and shares take in part of that weight."]}, "run_times": {"this_property": ["Our DFT code, r²SCAN single point with density of states, 2 runs (12 atoms, 6×6×6 k-mesh, 11×11×11 k-mesh for the density of states): 39 to 46 s each on 16 vCPUs (AMD EPYC).", "Of these, the runs added for the analysis of the shells (methods run: r²SCAN) used 10 vCPU-minutes.", "Of these, the runs added for the analysis of the Fermi level (methods run: r²SCAN) used 12 vCPU-minutes.", "A calculation may also rest on runs that weren't added for it."]}}